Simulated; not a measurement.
{"formula": "Ti6NbAl5", "space_group": "Cmmm", "property": "electric field gradients and quadrupole couplings", "method": {"name": "r²SCAN", "program": "dft", "known_error": "In our tests on 74 crystals, none a known magnet or with a U, 83 quadrupole couplings lay typically 10% from the measured ones, but small ones can be far off, and in four salts with nearly degenerate d orbitals Fe's Mössbauer splittings were mostly 1.6 to 3 times too large."}, "notes": ["The gradients are for atoms at rest. Vzz is the tensor's principal value of largest size. A coupling is the size of eQVzz/h, for the isotope's tabulated quadrupole moment Q (Stone, IAEA, INDC(NDS)-0833, 2021). A site's number counts its element's sites in the structure's order.", "The gradients are those of the magnetic state, whose order, uneven filling of the orbitals or slight distortion can give a site a gradient or an asymmetry that the structure's symmetry forbids. Where it makes a site's atoms differ, the largest is given. An NQR line leaves out the hyperfine field of that order, which would split it."], "caution": "Some of these results are doubtful; see the notes after them.", "values": {"sites": {"Ti1": {"Vzz_1e21_V_per_m2": 2.52, "asymmetry": 0.73, "isotope": "49Ti", "quadrupole_coupling_size_MHz": 15.0, "highest_NQR_line_MHz": 3.04}, "Ti2": {"Vzz_1e21_V_per_m2": -2.63, "asymmetry": 0.15, "isotope": "49Ti", "quadrupole_coupling_size_MHz": 15.7, "highest_NQR_line_MHz": 3.35}, "Nb": {"Vzz_1e21_V_per_m2": -0.21, "asymmetry": 0.62, "isotope": "93Nb", "quadrupole_coupling_size_MHz": 1.64, "highest_NQR_line_MHz": 0.264}, "Al1": {"Vzz_1e21_V_per_m2": -1.78, "asymmetry": 0.75, "Vzz_axis": "along c", "isotope": "27Al", "quadrupole_coupling_size_MHz": 6.29, "highest_NQR_line_MHz": 1.74}, "Al2": {"Vzz_1e21_V_per_m2": 1.4, "asymmetry": 0.78, "Vzz_axis": "along c", "isotope": "27Al", "quadrupole_coupling_size_MHz": 4.95, "highest_NQR_line_MHz": 1.36}, "Al3": {"Vzz_1e21_V_per_m2": 0.25, "asymmetry": 0.74, "Vzz_axis": "along a", "isotope": "27Al", "quadrupole_coupling_size_MHz": 0.889, "highest_NQR_line_MHz": 0.246}}}, "structure": {"cell": {"a": 4.536, "b": 13.661, "c": 6.311}, "sites": [["Ti", "4k", 0, 0, 0.2622], ["Ti", "8n", 0, 0.3317, 0.2423], ["Nb", "2b", 0.5, 0, 0], ["Al", "2c", 0.5, 0, 0.5], ["Al", "4i", 0, 0.1547, 0], ["Al", "4j", 0, 0.1702, 0.5]], "relaxed_in": "r²SCAN", "starting_structure": "a calculated one from the Alexandria database"}, "ground_state": {"method": "r²SCAN", "program": "dft", "energy_above_hull_meV_per_atom": 42, "magnetic_order": "ferromagnetic", "kind_of_order_is_decided_in_this_method": false}, "notes_on_the_results": {"notes": ["By Löwdin's projections, Al1's p orbital along the axis of Vzz holds 0.95 electrons, and the two across it 0.81 each on average; Al2's p orbital along the axis of Vzz holds 0.79 electrons, and the two across it 0.90 each on average; Al3's p orbital along the axis of Vzz holds 0.84 electrons, and the two across it 0.84 each on average. These counts move charge from anions to cations, so they compare only between sites with like neighbours, and to about 0.03 electron. In our tests an imbalance of under 0.2 electron followed the gradient poorly.", "At Ti1, Ti2 and Nb, a coarser mesh of k-points may change the gradient by up to a quarter, or by 0.04 × 10²¹ V/m² where it is small.", "The remaining notes are on the crystal's structure and ground state.", "The magnetic order is undecided, since the lowest states are too close to rank with confidence. DFT often gives a metal weak moments that the real one lacks, so this one's may not be real."]}, "run_times": {"this_property": ["r²SCAN single point with electric field gradients, 2 runs (12 atoms, spin-polarised): 37 s (480 k-points) and 80 s (960 k-points) on 16 vCPUs (AMD EPYC).", "r²SCAN single point (12 atoms, 480 k-points, spin-polarised): 47 s on 16 vCPUs (AMD EPYC).", "Together these used 44 vCPU-minutes."]}}